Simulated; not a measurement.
{"formula": "Fe2P", "space_group": "Pnma", "property": "electric field gradients and quadrupole couplings", "method": {"name": "r²SCAN", "program": "dft", "known_error": "In our tests on 74 crystals, none a known magnet or with a U, 83 quadrupole couplings lay typically 10% from the measured ones, but small ones can be far off, and in four salts with nearly degenerate d orbitals Fe's Mössbauer splittings were mostly 1.6 to 3 times too large."}, "notes": ["The gradients are for atoms at rest. Vzz is the tensor's principal value of largest size. A site's number counts its element's sites in the structure's order.", "The gradients are those of the magnetic state, whose order, uneven filling of the orbitals or slight distortion can give a site a gradient or an asymmetry that the structure's symmetry forbids. Where it makes a site's atoms differ, the largest is given.", "The remaining notes are on the crystal's structure and ground state.", "r²SCAN puts the magnetic metals Cr, Fe and Co too low in energy beside many of their compounds, so one that has been made can seem unstable, most of all where that element is among its competing phases.", "r²SCAN can give a metal moments that are too large, or that the real one lacks, and can choose the wrong order."], "caution": "Some of these results are doubtful; see the notes after them.", "structure": {"cell": {"a": 5.948, "b": 3.422, "c": 6.542}, "sites": [["Fe", "4c", 0.0226, 0.25, 0.1642], ["Fe", "4c", 0.146, 0.25, 0.5665], ["P", "4c", 0.278, 0.25, 0.8739]], "relaxed_in": "r²SCAN", "starting_structure": "a calculated one from the Materials Cloud three-dimensional crystals database, as copied in the data set Massive Atomic Diversity"}, "values": {"sites": {"Fe1": {"Vzz_1e21_V_per_m2": -2.89, "asymmetry": 0.3, "Vzz_axis": "at 67° to its shortest bond (to P)"}, "Fe2": {"Vzz_1e21_V_per_m2": 0.84, "asymmetry": 0.66, "Vzz_axis": "towards a neighbouring P"}, "P": {"Vzz_1e21_V_per_m2": 3.39, "asymmetry": 0.85}}}, "ground_state": {"method": "r²SCAN", "program": "dft", "energy_above_hull_meV_per_atom": 7, "magnetic_order": "ferromagnetic"}, "notes_on_the_results": {"notes": ["By Löwdin's projections, Fe1's d orbitals hold 6.75 electrons, and dxy + dx²−y² − (dxz + dyz)/2 − dz² is −0.12, with z along the axis of Vzz; Fe2's d orbitals hold 7.17 electrons, and dxy + dx²−y² − (dxz + dyz)/2 − dz² is +0.09, with z along the axis of Vzz. These counts move charge from anions to cations, so they compare only between sites with like neighbours, and to about 0.03 electron. A positive imbalance makes Vzz more positive, but uneven p orbitals, which aren't counted, often outweigh it.", "At P, a coarser mesh of k-points may change the gradient by up to a quarter, or by 0.04 × 10²¹ V/m² where it is small.", "Where the asymmetry is near 1, Vzz's sign and axis say little."]}, "run_times": {"this_property": ["r²SCAN single point with electric field gradients, 2 runs (12 atoms, spin-polarised): 43 s (660 k-points) and 59 s (1,440 k-points) on 16 vCPUs.", "r²SCAN single point (12 atoms, 660 k-points, spin-polarised): 72 s on 16 vCPUs (AMD EPYC).", "Together these used 46 vCPU-minutes."]}}